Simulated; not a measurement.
{"formula": "Ca3Ge(SO4)2(OH)6·3H2O", "space_group": "P6_3/mmc", "property": "infrared spectrum", "method": {"name": "r²SCAN, from the harmonic vibrations at Γ and the Born charges", "program": "dft", "known_error": "In our tests of r²SCAN on 200 measured infrared and Raman lines of 41 crystals, half of the frequencies were within 1.6% and nine in ten within 7%, soft ones worst, but no intensity was compared with a measurement."}, "notes": ["By symmetry, the optical modes are 12A1g + 16E1g + 18E2g, seen in Raman spectra alone; 12A2u + 18E1u, seen in infrared spectra alone; and 4A1u + 6A2g + 12B1g + 6B1u + 4B2g + 13B2u + 17E2u, seen in neither.", "Only a few kinds of bond are examined in naming a mode's motion, so it may also stretch others.", "The lines are at their harmonic, transverse frequencies. Stability away from Γ wasn't calculated. Intensities are areas, averaged over directions and for a mole of the formula as it's written. A relative one has the largest as 100, and is null where symmetry forbids the line. Brackets give the direction of the field that is absorbed. Only the main shares of the kinetic energy are given.", "Harmonic stretches of bonds to H lie several per cent above the real ones.", "The remaining notes are on the crystal's structure and ground state.", "The gap in r²SCAN is typically 20 to 30% too narrow, by our tests."], "structure": {"cell": {"a": 8.486, "c": 10.824}, "sites": [["Ca", "6h", 0.1517, 0.3034, 0.25], ["Ge", "2a", 0, 0, 0], ["H", "12k", 0.156, 0.312, 0.5598], ["H", "12k", 0.4492, 0.8984, 0.6809], ["S", "4f", "1/3", "2/3", 0.0254], ["O", "4f", "1/3", "2/3", 0.6118], ["O", "6h", 0.508, 0.016, 0.25], ["O", "12k", 0.101, 0.202, 0.6099], ["O", "12k", 0.2382, 0.4764, 0.0685]], "relaxed_in": "r²SCAN", "starting_structure": "a measured one from the Crystallography Open Database"}, "values": {"infrared_active_lines": 30, "strongest_line_cm-1": 3558, "its_intensity_km_per_mol": 5660, "total_intensity_km_per_mol": 25556, "highest_polar_longitudinal_frequency_cm-1": 3623, "lines": [{"frequency_cm-1": 61, "symmetry": "A2g", "relative_intensity": null, "raman_active": false, "kinetic_energy": "O 81%, Ca 17%", "motion": "turns SO₄ groups"}, {"frequency_cm-1": 85, "symmetry": "B2g", "relative_intensity": null, "raman_active": false, "kinetic_energy": "O 99%", "motion": "turns SO₄ groups"}, {"frequency_cm-1": 88, "symmetry": "E2u", "relative_intensity": null, "raman_active": false, "kinetic_energy": "O 62%, Ge 23%"}, {"frequency_cm-1": 89, "symmetry": "B1u", "relative_intensity": null, "raman_active": false, "kinetic_energy": "O 93%", "motion": "turns SO₄ groups"}, {"frequency_cm-1": 92, "symmetry": "E1g", "relative_intensity": null, "raman_active": true, "kinetic_energy": "O 65%, S 25%", "motion": "shifts SO₄ groups"}, {"frequency_cm-1": 100, "symmetry": "A1u", "relative_intensity": null, "raman_active": false, "kinetic_energy": "O 99%", "motion": "turns SO₄ groups"}, {"frequency_cm-1": 112, "symmetry": "E2g", "relative_intensity": null, "raman_active": true, "kinetic_energy": "O 59%, S 22%, Ca 18%", "motion": "shifts SO₄ groups"}, {"frequency_cm-1": 117, "symmetry": "E2u", "relative_intensity": null, "raman_active": false, "kinetic_energy": "O 53%, Ca 22%"}, {"frequency_cm-1": 123, "symmetry": "E1u (⊥ c)", "relative_intensity": 1, "raman_active": false, "kinetic_energy": "O 88%"}, {"frequency_cm-1": 124, "symmetry": "E2g", "relative_intensity": null, "raman_active": true, "kinetic_energy": "Ca 55%, O 37%"}, {"frequency_cm-1": 128, "symmetry": "B1u", "relative_intensity": null, "raman_active": false, "kinetic_energy": "Ca 82%, O 16%"}, {"frequency_cm-1": 130, "symmetry": "E1g", "relative_intensity": null, "raman_active": true, "kinetic_energy": "O 85%", "motion": "turns SO₄ groups"}, {"frequency_cm-1": 130, "symmetry": "A2g", "relative_intensity": null, "raman_active": false, "kinetic_energy": "Ca 62%, O 37%"}, {"frequency_cm-1": 133, "symmetry": "B1g", "relative_intensity": null, "raman_active": false, "kinetic_energy": "O 54%, S 25%, Ca 17%", "motion": "shifts SO₄ groups"}, {"frequency_cm-1": 137, "symmetry": "E2g", "relative_intensity": null, "raman_active": true, "kinetic_energy": "O 83%"}, {"frequency_cm-1": 151, "symmetry": "A1g", "relative_intensity": null, "raman_active": true, "kinetic_energy": "O 65%, S 28%", "motion": "shifts SO₄ groups"}, {"frequency_cm-1": 151, "symmetry": "E1u (⊥ c)", "relative_intensity": 6, "raman_active": false, "kinetic_energy": "O 61%, Ge 16%, S 15%"}, {"frequency_cm-1": 153, "symmetry": "E2u", "relative_intensity": null, "raman_active": false, "kinetic_energy": "O 70%, Ge 26%"}, {"frequency_cm-1": 156, "symmetry": "A2g", "relative_intensity": null, "raman_active": false, "kinetic_energy": "O 92%", "motion": "shifts H₂O groups"}, {"frequency_cm-1": 160, "symmetry": "B1u", "relative_intensity": null, "raman_active": false, "kinetic_energy": "O 92%", "motion": "shifts H₂O groups"}, {"frequency_cm-1": 160, "symmetry": "E1u (⊥ c)", "relative_intensity": 1, "raman_active": false, "kinetic_energy": "Ca 60%, O 21%, Ge 16%"}, {"frequency_cm-1": 169, "symmetry": "A2u (∥ c)", "relative_intensity": 0, "raman_active": false, "kinetic_energy": "O 61%, Ge 20%"}, {"frequency_cm-1": 171, "symmetry": "B2u", "relative_intensity": null, "raman_active": false, "kinetic_energy": "O 36%, Ca 28%, Ge 19%"}, {"frequency_cm-1": 171, "symmetry": "E2g", "relative_intensity": null, "raman_active": true, "kinetic_energy": "O 81%", "motion": "shifts H₂O groups"}, {"frequency_cm-1": 173, "symmetry": "E1u (⊥ c)", "relative_intensity": 1, "raman_active": false, "kinetic_energy": "O 79%", "motion": "shifts H₂O groups"}, {"frequency_cm-1": 190, "symmetry": "B2u", "relative_intensity": null, "raman_active": false, "kinetic_energy": "O 47%, Ge 36%, S 16%"}, {"frequency_cm-1": 205, "symmetry": "E1u (⊥ c)", "relative_intensity": 8, "raman_active": false, "kinetic_energy": "Ca 73%, O 19%"}, {"frequency_cm-1": 205, "symmetry": "B2g", "relative_intensity": null, "raman_active": false, "kinetic_energy": "O 96%", "motion": "turns GeO₆H₆ groups"}, {"frequency_cm-1": 211, "symmetry": "E2g", "relative_intensity": null, "raman_active": true, "kinetic_energy": "Ca 74%, O 24%"}, {"frequency_cm-1": 218, "symmetry": "E2u", "relative_intensity": null, "raman_active": false, "kinetic_energy": "O 75%, Ca 15%", "motion": "shifts H₂O groups"}, {"frequency_cm-1": 220, "symmetry": "E1g", "relative_intensity": null, "raman_active": true, "kinetic_energy": "O 62%, Ca 32%"}, {"frequency_cm-1": 222, "symmetry": "B1g", "relative_intensity": null, "raman_active": false, "kinetic_energy": "O 86%", "motion": "shifts H₂O groups"}, {"frequency_cm-1": 223, "symmetry": "A2g", "relative_intensity": null, "raman_active": false, "kinetic_energy": "O 79%, Ca 19%", "motion": "turns GeO₆H₆ groups"}, {"frequency_cm-1": 244, "symmetry": "E1g", "relative_intensity": null, "raman_active": true, "kinetic_energy": "O 88%", "motion": "shifts H₂O groups"}, {"frequency_cm-1": 250, "symmetry": "E2u", "relative_intensity": null, "raman_active": false, "kinetic_energy": "Ca 56%, O 41%"}, {"frequency_cm-1": 252, "symmetry": "E1g", "relative_intensity": null, "raman_active": true, "kinetic_energy": "O 53%, Ca 43%"}, {"frequency_cm-1": 255, "symmetry": "B2u", "relative_intensity": null, "raman_active": false, "kinetic_energy": "O 88%", "motion": "shifts H₂O groups"}, {"frequency_cm-1": 259, "symmetry": "A1u", "relative_intensity": null, "raman_active": false, "kinetic_energy": "O 95%", "motion": "bends GeO₆H₆ groups"}, {"frequency_cm-1": 261, "symmetry": "A1g", "relative_intensity": null, "raman_active": true, "kinetic_energy": "Ca 63%, O 33%"}, {"frequency_cm-1": 261, "symmetry": "A2u (∥ c)", "relative_intensity": 0, "raman_active": false, "kinetic_energy": "O 79%", "motion": "shifts H₂O groups"}, {"frequency_cm-1": 269, "symmetry": "B1u", "relative_intensity": null, "raman_active": false, "kinetic_energy": "O 87%", "motion": "bends GeO₆H₆ groups"}, {"frequency_cm-1": 270, "symmetry": "E2g", "relative_intensity": null, "raman_active": true, "kinetic_energy": "O 88%"}, {"frequency_cm-1": 272, "symmetry": "B2u", "relative_intensity": null, "raman_active": false, "kinetic_energy": "Ca 65%, O 27%"}, {"frequency_cm-1": 273, "symmetry": "A2u (∥ c)", "relative_intensity": 12, "raman_active": false, "kinetic_energy": "Ca 69%, O 15%"}, {"frequency_cm-1": 280, "symmetry": "A1g", "relative_intensity": null, "raman_active": true, "kinetic_energy": "O 58%, Ca 31%"}, {"frequency_cm-1": 282, "symmetry": "E1u (⊥ c)", "relative_intensity": 1, "raman_active": false, "kinetic_energy": "O 77%", "motion": "shifts H₂O groups"}, {"frequency_cm-1": 283, "symmetry": "E2g", "relative_intensity": null, "raman_active": true, "kinetic_energy": "O 74%, Ca 21%", "motion": "turns GeO₆H₆ groups"}, {"frequency_cm-1": 296, "symmetry": "B1g", "relative_intensity": null, "raman_active": false, "kinetic_energy": "Ca 62%, O 27%"}, {"frequency_cm-1": 307, "symmetry": "E2u", "relative_intensity": null, "raman_active": false, "kinetic_energy": "O 90%", "motion": "bends GeO₆H₆ groups"}, {"frequency_cm-1": 342, "symmetry": "A2u (∥ c)", "relative_intensity": 3, "raman_active": false, "kinetic_energy": "O 47%, Ge 42%", "motion": "bends GeO₆H₆ groups"}, {"frequency_cm-1": 343, "symmetry": "E1u (⊥ c)", "relative_intensity": 6, "raman_active": false, "kinetic_energy": "O 90%", "motion": "bends GeO₆H₆ groups"}, {"frequency_cm-1": 353, "symmetry": "E1g", "relative_intensity": null, "raman_active": true, "kinetic_energy": "O 93%", "motion": "bends GeO₆H₆ groups"}, {"frequency_cm-1": 369, "symmetry": "E2u", "relative_intensity": null, "raman_active": false, "kinetic_energy": "H 86%", "motion": "turns H₂O groups"}, {"frequency_cm-1": 371, "symmetry": "E1g", "relative_intensity": null, "raman_active": true, "kinetic_energy": "H 87%", "motion": "turns H₂O groups"}, {"frequency_cm-1": 377, "symmetry": "E2u", "relative_intensity": null, "raman_active": false, "kinetic_energy": "O 71%, Ge 19%", "motion": "bends GeO₆H₆ groups"}, {"frequency_cm-1": 381, "symmetry": "E2g", "relative_intensity": null, "raman_active": true, "kinetic_energy": "O 93%", "motion": "bends GeO₆H₆ groups"}, {"frequency_cm-1": 393, "symmetry": "E1u (⊥ c)", "relative_intensity": 11, "raman_active": false, "kinetic_energy": "O 75%", "motion": "bends GeO₆H₆ groups"}, {"frequency_cm-1": 394, "symmetry": "B1g", "relative_intensity": null, "raman_active": false, "kinetic_energy": "H 47%, O 46%"}, {"frequency_cm-1": 400, "symmetry": "B2u", "relative_intensity": null, "raman_active": false, "kinetic_energy": "O 60%, Ge 26%", "motion": "bends GeO₆H₆ groups"}, {"frequency_cm-1": 424, "symmetry": "A1g", "relative_intensity": null, "raman_active": true, "kinetic_energy": "O 87%", "motion": "bends GeO₆H₆ groups"}, {"frequency_cm-1": 440, "symmetry": "A2u (∥ c)", "relative_intensity": 6, "raman_active": false, "kinetic_energy": "H 81%", "motion": "turns H₂O groups"}, {"frequency_cm-1": 440, "symmetry": "B1g", "relative_intensity": null, "raman_active": false, "kinetic_energy": "H 50%, O 34%, Ca 16%"}, {"frequency_cm-1": 447, "symmetry": "E1g", "relative_intensity": null, "raman_active": true, "kinetic_energy": "O 93%", "motion": "stretches Ge–O antisymmetrically"}, {"frequency_cm-1": 450, "symmetry": "E2g", "relative_intensity": null, "raman_active": true, "kinetic_energy": "O 99%", "motion": "bends SO₄ groups"}, {"frequency_cm-1": 457, "symmetry": "E1g", "relative_intensity": null, "raman_active": true, "kinetic_energy": "O 96%", "motion": "bends SO₄ groups"}, {"frequency_cm-1": 460, "symmetry": "E1u (⊥ c)", "relative_intensity": 0, "raman_active": false, "kinetic_energy": "O 98%", "motion": "bends SO₄ groups"}, {"frequency_cm-1": 461, "symmetry": "E2u", "relative_intensity": null, "raman_active": false, "kinetic_energy": "O 91%", "motion": "bends SO₄ groups"}, {"frequency_cm-1": 478, "symmetry": "E2g", "relative_intensity": null, "raman_active": true, "kinetic_energy": "O 94%", "motion": "stretches Ge–O antisymmetrically"}, {"frequency_cm-1": 511, "symmetry": "E2u", "relative_intensity": null, "raman_active": false, "kinetic_energy": "O 76%, Ge 19%", "motion": "stretches Ge–O antisymmetrically"}, {"frequency_cm-1": 535, "symmetry": "E1u (⊥ c)", "relative_intensity": 10, "raman_active": false, "kinetic_energy": "O 74%, Ge 20%", "motion": "stretches Ge–O antisymmetrically"}, {"frequency_cm-1": 559, "symmetry": "A2u (∥ c)", "relative_intensity": 2, "raman_active": false, "kinetic_energy": "O 82%", "motion": "stretches Ge–O antisymmetrically"}, {"frequency_cm-1": 579, "symmetry": "B2u", "relative_intensity": null, "raman_active": false, "kinetic_energy": "O 80%", "motion": "stretches Ge–O antisymmetrically"}, {"frequency_cm-1": 580, "symmetry": "B1g", "relative_intensity": null, "raman_active": false, "kinetic_energy": "O 97%", "motion": "stretches Ge–O symmetrically"}, {"frequency_cm-1": 580, "symmetry": "B2g", "relative_intensity": null, "raman_active": false, "kinetic_energy": "H 96%", "motion": "bends GeO₆H₆ groups"}, {"frequency_cm-1": 586, "symmetry": "A1g", "relative_intensity": null, "raman_active": true, "kinetic_energy": "O 97%", "motion": "stretches Ge–O symmetrically"}, {"frequency_cm-1": 601, "symmetry": "A2g", "relative_intensity": null, "raman_active": false, "kinetic_energy": "H 95%", "motion": "bends GeO₆H₆ groups"}, {"frequency_cm-1": 616, "symmetry": "E2u", "relative_intensity": null, "raman_active": false, "kinetic_energy": "O 65%, S 23%", "motion": "bends SO₄ groups"}, {"frequency_cm-1": 617, "symmetry": "A2u (∥ c)", "relative_intensity": 4, "raman_active": false, "kinetic_energy": "O 78%, S 21%", "motion": "bends SO₄ groups"}, {"frequency_cm-1": 618, "symmetry": "E1u (⊥ c)", "relative_intensity": 2, "raman_active": false, "kinetic_energy": "O 74%, S 24%", "motion": "bends SO₄ groups"}, {"frequency_cm-1": 621, "symmetry": "B1g", "relative_intensity": null, "raman_active": false, "kinetic_energy": "O 80%, S 20%", "motion": "bends SO₄ groups"}, {"frequency_cm-1": 621, "symmetry": "E2g", "relative_intensity": null, "raman_active": true, "kinetic_energy": "O 71%, S 24%", "motion": "bends SO₄ groups"}, {"frequency_cm-1": 622, "symmetry": "E1g", "relative_intensity": null, "raman_active": true, "kinetic_energy": "O 66%, S 24%", "motion": "bends SO₄ groups"}, {"frequency_cm-1": 623, "symmetry": "A1g", "relative_intensity": null, "raman_active": true, "kinetic_energy": "O 79%, S 21%", "motion": "bends SO₄ groups"}, {"frequency_cm-1": 633, "symmetry": "B2u", "relative_intensity": null, "raman_active": false, "kinetic_energy": "O 83%", "motion": "bends SO₄ groups"}, {"frequency_cm-1": 649, "symmetry": "A1u", "relative_intensity": null, "raman_active": false, "kinetic_energy": "H 98%", "motion": "turns H₂O groups"}, {"frequency_cm-1": 652, "symmetry": "E2u", "relative_intensity": null, "raman_active": false, "kinetic_energy": "H 89%", "motion": "bends GeO₆H₆ groups"}, {"frequency_cm-1": 673, "symmetry": "E1u (⊥ c)", "relative_intensity": 31, "raman_active": false, "kinetic_energy": "H 94%", "motion": "bends GeO₆H₆ groups"}, {"frequency_cm-1": 708, "symmetry": "E1g", "relative_intensity": null, "raman_active": true, "kinetic_energy": "H 92%", "motion": "turns H₂O groups"}, {"frequency_cm-1": 720, "symmetry": "B1u", "relative_intensity": null, "raman_active": false, "kinetic_energy": "H 94%", "motion": "bends GeO₆H₆ groups"}, {"frequency_cm-1": 721, "symmetry": "B2g", "relative_intensity": null, "raman_active": false, "kinetic_energy": "H 99%", "motion": "turns H₂O groups"}, {"frequency_cm-1": 751, "symmetry": "E2u", "relative_intensity": null, "raman_active": false, "kinetic_energy": "H 92%", "motion": "turns H₂O groups"}, {"frequency_cm-1": 756, "symmetry": "E2g", "relative_intensity": null, "raman_active": true, "kinetic_energy": "H 92%", "motion": "bends GeO₆H₆ groups"}, {"frequency_cm-1": 760, "symmetry": "E1g", "relative_intensity": null, "raman_active": true, "kinetic_energy": "H 94%", "motion": "bends GeO₆H₆ groups"}, {"frequency_cm-1": 787, "symmetry": "A1u", "relative_intensity": null, "raman_active": false, "kinetic_energy": "H 96%", "motion": "bends GeO₆H₆ groups"}, {"frequency_cm-1": 826, "symmetry": "A2g", "relative_intensity": null, "raman_active": false, "kinetic_energy": "H 93%", "motion": "turns H₂O groups"}, {"frequency_cm-1": 843, "symmetry": "B1u", "relative_intensity": null, "raman_active": false, "kinetic_energy": "H 93%", "motion": "turns H₂O groups"}, {"frequency_cm-1": 853, "symmetry": "E2g", "relative_intensity": null, "raman_active": true, "kinetic_energy": "H 92%", "motion": "turns H₂O groups"}, {"frequency_cm-1": 872, "symmetry": "E1u (⊥ c)", "relative_intensity": 4, "raman_active": false, "kinetic_energy": "H 89%", "motion": "turns H₂O groups"}, {"frequency_cm-1": 1014, "symmetry": "A2u (∥ c)", "relative_intensity": 0, "raman_active": false, "kinetic_energy": "O 99%", "motion": "stretches S–O symmetrically"}, {"frequency_cm-1": 1015, "symmetry": "A1g", "relative_intensity": null, "raman_active": true, "kinetic_energy": "O 99%", "motion": "stretches S–O symmetrically"}, {"frequency_cm-1": 1015, "symmetry": "B2u", "relative_intensity": null, "raman_active": false, "kinetic_energy": "O 99%", "motion": "stretches S–O symmetrically"}, {"frequency_cm-1": 1015, "symmetry": "B1g", "relative_intensity": null, "raman_active": false, "kinetic_energy": "O 99%", "motion": "stretches S–O symmetrically"}, {"frequency_cm-1": 1043, "symmetry": "E1g", "relative_intensity": null, "raman_active": true, "kinetic_energy": "H 86%", "motion": "bends GeO₆H₆ groups"}, {"frequency_cm-1": 1053, "symmetry": "A2u (∥ c)", "relative_intensity": 1, "raman_active": false, "kinetic_energy": "H 54%, O 29%, S 16%", "motion": "bends GeO₆H₆ groups"}, {"frequency_cm-1": 1055, "symmetry": "B2u", "relative_intensity": null, "raman_active": false, "kinetic_energy": "H 57%, O 27%, S 15%", "motion": "bends GeO₆H₆ groups"}, {"frequency_cm-1": 1061, "symmetry": "E2g", "relative_intensity": null, "raman_active": true, "kinetic_energy": "H 87%", "motion": "bends GeO₆H₆ groups"}, {"frequency_cm-1": 1065, "symmetry": "E2u", "relative_intensity": null, "raman_active": false, "kinetic_energy": "H 83%", "motion": "bends GeO₆H₆ groups"}, {"frequency_cm-1": 1065, "symmetry": "A1g", "relative_intensity": null, "raman_active": true, "kinetic_energy": "H 40%, O 37%, S 23%", "motion": "stretches S–O antisymmetrically"}, {"frequency_cm-1": 1069, "symmetry": "B1g", "relative_intensity": null, "raman_active": false, "kinetic_energy": "H 45%, O 35%, S 21%"}, {"frequency_cm-1": 1075, "symmetry": "E1u (⊥ c)", "relative_intensity": 9, "raman_active": false, "kinetic_energy": "H 82%", "motion": "bends GeO₆H₆ groups"}, {"frequency_cm-1": 1138, "symmetry": "A2u (∥ c)", "relative_intensity": 47, "raman_active": false, "kinetic_energy": "H 40%, O 33%, S 26%", "motion": "stretches S–O antisymmetrically"}, {"frequency_cm-1": 1149, "symmetry": "E1g", "relative_intensity": null, "raman_active": true, "kinetic_energy": "O 53%, S 40%", "motion": "stretches S–O antisymmetrically"}, {"frequency_cm-1": 1154, "symmetry": "B1g", "relative_intensity": null, "raman_active": false, "kinetic_energy": "H 48%, O 30%, S 22%"}, {"frequency_cm-1": 1155, "symmetry": "E2u", "relative_intensity": null, "raman_active": false, "kinetic_energy": "O 52%, S 38%", "motion": "stretches S–O antisymmetrically"}, {"frequency_cm-1": 1158, "symmetry": "E2g", "relative_intensity": null, "raman_active": true, "kinetic_energy": "O 54%, S 40%", "motion": "stretches S–O antisymmetrically"}, {"frequency_cm-1": 1167, "symmetry": "A1g", "relative_intensity": null, "raman_active": true, "kinetic_energy": "H 54%, O 27%, S 19%", "motion": "bends GeO₆H₆ groups"}, {"frequency_cm-1": 1171, "symmetry": "E1u (⊥ c)", "relative_intensity": 64, "raman_active": false, "kinetic_energy": "O 52%, S 38%", "motion": "stretches S–O antisymmetrically"}, {"frequency_cm-1": 1212, "symmetry": "B2u", "relative_intensity": null, "raman_active": false, "kinetic_energy": "H 36%, O 35%, S 28%", "motion": "stretches S–O antisymmetrically"}, {"frequency_cm-1": 1652, "symmetry": "E1u (⊥ c)", "relative_intensity": 18, "raman_active": false, "kinetic_energy": "H 92%", "motion": "bends H₂O groups"}, {"frequency_cm-1": 1659, "symmetry": "E2g", "relative_intensity": null, "raman_active": true, "kinetic_energy": "H 92%", "motion": "bends H₂O groups"}, {"frequency_cm-1": 1699, "symmetry": "A1g", "relative_intensity": null, "raman_active": true, "kinetic_energy": "H 91%", "motion": "bends H₂O groups"}, {"frequency_cm-1": 1700, "symmetry": "B2u", "relative_intensity": null, "raman_active": false, "kinetic_energy": "H 91%", "motion": "bends H₂O groups"}, {"frequency_cm-1": 3516, "symmetry": "E2u", "relative_intensity": null, "raman_active": false, "kinetic_energy": "H 93%", "motion": "stretches O–H antisymmetrically"}, {"frequency_cm-1": 3516, "symmetry": "E1g", "relative_intensity": null, "raman_active": true, "kinetic_energy": "H 93%", "motion": "stretches O–H antisymmetrically"}, {"frequency_cm-1": 3527, "symmetry": "E1u (⊥ c)", "relative_intensity": 30, "raman_active": false, "kinetic_energy": "H 96%", "motion": "stretches O–H symmetrically"}, {"frequency_cm-1": 3528, "symmetry": "E2g", "relative_intensity": null, "raman_active": true, "kinetic_energy": "H 96%", "motion": "stretches O–H symmetrically"}, {"frequency_cm-1": 3543, "symmetry": "B2u", "relative_intensity": null, "raman_active": false, "kinetic_energy": "H 95%", "motion": "stretches O–H symmetrically"}, {"frequency_cm-1": 3548, "symmetry": "A1g", "relative_intensity": null, "raman_active": true, "kinetic_energy": "H 96%", "motion": "stretches O–H symmetrically"}, {"frequency_cm-1": 3551, "symmetry": "A2u (∥ c)", "relative_intensity": 4, "raman_active": false, "kinetic_energy": "H 93%", "motion": "stretches O–H antisymmetrically"}, {"frequency_cm-1": 3554, "symmetry": "E1g", "relative_intensity": null, "raman_active": true, "kinetic_energy": "H 94%", "motion": "stretches O–H"}, {"frequency_cm-1": 3556, "symmetry": "E2u", "relative_intensity": null, "raman_active": false, "kinetic_energy": "H 94%", "motion": "stretches O–H"}, {"frequency_cm-1": 3556, "symmetry": "E2g", "relative_intensity": null, "raman_active": true, "kinetic_energy": "H 94%", "motion": "stretches O–H"}, {"frequency_cm-1": 3558, "symmetry": "E1u (⊥ c)", "relative_intensity": 100, "raman_active": false, "kinetic_energy": "H 94%", "motion": "stretches O–H"}, {"frequency_cm-1": 3558, "symmetry": "B1g", "relative_intensity": null, "raman_active": false, "kinetic_energy": "H 93%", "motion": "stretches O–H antisymmetrically"}, {"frequency_cm-1": 3591, "symmetry": "A2u (∥ c)", "relative_intensity": 67, "raman_active": false, "kinetic_energy": "H 94%", "motion": "stretches O–H"}, {"frequency_cm-1": 3592, "symmetry": "A1g", "relative_intensity": null, "raman_active": true, "kinetic_energy": "H 94%", "motion": "stretches O–H"}, {"frequency_cm-1": 3599, "symmetry": "B1g", "relative_intensity": null, "raman_active": false, "kinetic_energy": "H 93%", "motion": "stretches O–H"}, {"frequency_cm-1": 3610, "symmetry": "B2u", "relative_intensity": null, "raman_active": false, "kinetic_energy": "H 95%", "motion": "stretches O–H"}]}, "ground_state": {"method": "r²SCAN", "program": "dft", "energy_above_hull_meV_per_atom": 0, "magnetic_order": "none"}, "notes_on_the_results": {"notes": ["The Born charges, as means over directions and each element's atoms, are 2.43 for Ca, 3.61 for Ge, 0.55 for H, 3.68 for S and −1.46 for O. A line's dipole needn't follow from the mean Born charges, since their principal values run from 0.29 to 0.98 for H and from −2.61 to −0.92 for O."]}, "run_times": {"this_property": ["r²SCAN DFPT Γ-point phonons, permittivity and Born charges with their ground state (70 atoms, 3×3×3 k-mesh, further k-points of its own for the field's response): 5.2 min on 16 vCPUs (Intel Xeon)."]}}